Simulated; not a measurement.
{"formula": "Mg3Pt3In", "space_group": "R-3m", "property": "plasma frequency and Fermi velocity", "method": {"name": "r²SCAN", "program": "The DFT code and BoltzTraP2 26.3.1", "known_error": "In our tests on 28 metals, its plasma frequencies missed the measured ones by 13% in the median and were mostly too high, most of all in the magnets Fe and FeSn, at 1.7 and 2.6 times the measured."}, "notes": ["BoltzTraP2 interpolated the bands from 3553 irreducible k-points. The sums over the Fermi surface are at 300 K, without spin–orbit coupling. The plasma frequency is Drude's, unscreened. All electrons are taken to have one mean free path λ, which isn't calculated. Correlations that make electrons heavier are left out."], "structure": {"cell": {"a": 8.952, "c": 5.471}, "sites": [["Mg", "9d", 0.5, 0, 0.5], ["Pt", "9e", 0.5, 0, 0], ["In", "3b", 0, 0, 0.5]], "relaxed_in": "r²SCAN", "starting_structure": "a calculated one from the Alexandria database"}, "values": {"plasma_frequency_eV": 5.4, "rms_fermi_velocity_1e5_m_per_s": 6.85, "resistivity_times_mean_free_path_1e-16_ohm_m2": 13.1, "lowest_plasma_frequency_eV": 5.36, "highest_plasma_frequency_eV": 5.42, "resistivity_times_mean_free_path_along_best_axis_1e-16_ohm_m2": 13.1, "resistivity_times_mean_free_path_along_worst_axis_1e-16_ohm_m2": 13.1}, "ground_state": {"method": "r²SCAN", "program": "dft", "energy_above_hull_meV_per_atom": 87, "magnetic_order": "none"}, "notes_on_the_results": {"notes": ["The plasma frequency is 5.42 eV in the ab plane and 5.36 along c, with a root mean square of 5.40. On their own k-mesh, these sums have 0.43 states per eV and atom at the Fermi level."]}, "run_times": {"this_property": ["r²SCAN single point with band energies, 2 runs (7 atoms, 7×7×7 k-mesh): 8 s (bands at 80 k-points) and 11 s (bands at 189 k-points) on 4 vCPUs (AMD EPYC).", "r²SCAN single point with band energies, 8 runs (7 atoms, 7×7×7 k-mesh): from 10 s (bands at 1,313 k-points) to 33 s (bands at 1,776 k-points) on 16 vCPUs, summing to 2.4 min.", "BoltzTraP2, band interpolation and Boltzmann transport, 4 runs (7 atoms, 4 bands): from 7 s (189 irreducible k-points) to 16 s (1,313 irreducible k-points) on 4 vCPUs (AMD EPYC), summing to 40 s.", "BoltzTraP2, band interpolation and Boltzmann transport (7 atoms, 4 bands, 3,553 irreducible k-points): 53 s on 32 vCPUs (AMD EPYC).", "Together these used 71 vCPU-minutes."]}}